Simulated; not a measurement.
{"formula": "Na2CaP2S6·8H2O", "space_group": "C2/c", "property": "point defect", "of": {"defect": "C on O's site", "site": ["O", "8f", 0.0074, 0.0422, 0.6469]}, "method": {"name": "r²SCAN+rVV10 supercell at one k-point, searched from several starting structures in PBEsol, corrected for its size, and set against HSE06's band edges", "program": "VASP 6.6.1, with our DFT code for the band edges and the permittivity, and pydefect 0.10.1 for the correction", "known_error": "Twenty-four acceptors' levels were 0.26 eV from measured ones on average, and mostly too deep; formation energies were 0.5 eV off for Schottky and Frenkel pairs, nearly all in halides, and a like calculation of neutral oxygen vacancies was 0.8 eV off."}, "notes": ["Only the nearest neighbours are listed, so longer bonds may be left out.", "The remaining notes are on the crystal's structure and ground state.", "The gap in r²SCAN+rVV10 is typically 20 to 30% too narrow, by our tests."], "caution": "Some of these results are doubtful; see the notes after them.", "values": {"stable_charges": null, "transition_levels": null, "formation_energy_with_fermi_level_at_valence_band_top_eV": null, "formation_energy_with_fermi_level_in_mid_gap_eV": null}, "structure": {"cell": {"a": 14.459, "b": 9.22, "c": 14.057, "beta": 115.59}, "sites": [["Na", "4c", 0.25, 0.25, 0], ["Na", "4e", 0, 0.1712, 0.25], ["Ca", "4e", 0, 0.7468, 0.25], ["H", "8f", 0.0384, 0.3098, 0.9726], ["H", "8f", 0.0535, 0.0218, 0.9197], ["H", "8f", 0.065, 0.0359, 0.6279], ["H", "8f", 0.0838, 0.4404, 0.9403], ["H", "8f", 0.145, 0.5026, 0.7994], ["H", "8f", 0.1375, 0.4378, 0.6971], ["H", "8f", 0.199, 0.0685, 0.8273], ["H", "8f", 0.2173, 0.215, 0.7826], ["P", "8f", 0.1999, 0.2368, 0.5426], ["O", "8f", 0.0074, 0.0422, 0.6469], ["O", "8f", 0.0818, 0.3335, 0.937], ["O", "8f", 0.0952, 0.4597, 0.7338], ["O", "8f", 0.1831, 0.1727, 0.8232], ["S", "8f", 0.0642, 0.326, 0.4471], ["S", "8f", 0.1885, 0.0209, 0.5653], ["S", "8f", 0.2222, 0.1633, 0.316]], "relaxed_in": "r²SCAN+rVV10", "starting_structure": "a measured one from the Crystallography Open Database"}, "ground_state": {"method": "r²SCAN+rVV10", "program": "our DFT code", "energy_above_hull_meV_per_atom": 12, "magnetic_order": "none"}, "notes_on_the_results": {"notes": ["Charges from +2 to −2 were calculated, in a supercell of 70 atoms whose images lie 8.6 Å apart. There, at one mean-value k-point, away from Γ, VASP relaxed 17 defect structures with PBEsol, and then, with r²SCAN+rVV10, the best at each charge that the defect held. A relaxation stops, often at its first step in the second functional, once it is predicted to gain under 4 meV more in the first or 8 meV in the second, and that gain is counted. One that runs out of steps may have up to 50 meV left. The size correction (after Kumagai and Oba) uses a static permittivity of 5.4 to 5.9 by axis. Of two sites it is on the one that is lowest at a charge of −2, by 0.62 eV in PBEsol. Its other charges were started only there, and on another site its levels may differ. Of the four sites that O has, only three were calculated.", "The band edges are HSE06's, by our DFT code, 4.5 eV apart. Aligned by the mean electrostatic potential, HSE06's valence-band top lies 0.42 eV below r²SCAN+rVV10's, and its conduction-band bottom 0.34 eV above r²SCAN+rVV10's, whose gap is 3.71 eV with the supercell's settings. Unless it is said below, a deep level stays put while those edges move, so its depth changes by that edge's shift.", "The defect's levels aren't settled, since at a charge of +2 the whole cell rearranged. Started from the same rearrangement, the perfect supercell gains nothing that matters in PBEsol, so the rearrangement is the defect's own, and reaches too far for this cell.", "The study goes on without counting those runs of the defect, so none of the numbers below is settled. That leaves no calculated state at a charge of +2, though one there may be stable. It may lie far lower, so any formation energy below may be far too high, and any charge beyond those that were calculated is a guess. As the Fermi level rises through the gap, the defect's charge goes from +1 to 0, then −1, then −2. (+1/0) lies 1.84 eV above the valence-band top and 2.63 eV below the conduction-band bottom. (0/−1) lies 2.92 eV above the valence-band top and 1.55 eV below the conduction-band bottom. (−1/−2) lies 3.75 eV above the valence-band top and 0.73 eV below the conduction-band bottom.", "At a charge of −2, it has 2 H at 1.10 Å, where O had 2 H at 0.98 Å, and lies 0.4 Å off the site, and one S atom has moved 1.3 Å towards the defect's site. At a charge of −1, with one unpaired electron and 73% of the atoms' spin on one C, it has 2 H at 1.09 Å, where O had 2 H at 0.98 Å, and lies 0.6 Å off the site, and one S atom has moved 1.4 Å towards the defect's site. At a charge of 0, it has 2 H at 1.11 Å, where O had 2 H at 0.98 Å, and lies 0.7 Å off the site, and 2 H atoms have moved 1.0 to 1.3 Å off their sites. At a charge of +1, with one unpaired electron and 79% of the atoms' spin on one C, it has 2 H at 1.08 Å, where O had 2 H at 0.98 Å, and lies 1.0 Å off the site, and 2 H atoms have moved 1.1 to 1.4 Å off their sites.", "Formation energy, not settled: 3.64 eV with the Fermi level in mid-gap (1.80 eV at the valence-band top and 1.36 eV at the conduction-band bottom), with chemical potentials, counted from the elements at 0 K, of −1.29 eV for C and −3.29 eV for O, in equilibrium with solid H₂S from the Materials Project, solid Na₂HPO₄ from the Materials Project, solid CH₄ from the Materials Project and solid Na₄P₂S₆ from the Materials Project. By these energies the crystal can't form from H₂ and O₂ at 1000 K and 1 bar (−0.71 eV for H and −1.10 eV for O), so, of the growths that its competing phases allow, the one that needs the least of those gases is taken, whether or not it is the best. These energies put the crystal 12 meV per atom above its competing phases of other formulas, which is within the functional's error, so it is taken as level with them, which narrows the chemical potentials' range or fixes them.", "At a charge of +1 the defect can capture an electron from the conduction-band bottom, which frees 2.63 eV. Its luminescence isn't settled, since its levels aren't, so these numbers are only for information. The atoms then move, by 4.9 amu^½ Å in mass-weighted distance, and give 1.36 eV to phonons, so the emission peaks at 1.27 eV. Of that relaxation, 0.27 eV is the correction for the cell's size, mostly for the ions' polarisation beyond it. The motion and its forces are only those within the cell. By the forces that set off that motion, the phonons' mean energy is 57 meV, and so the Huang–Rhys factor is 24. That makes the band 0.65 eV wide at half its height in the cold, and 0.73 eV at 300 K. The two states' parabolas cross 0.30 eV up, which is the classical barrier to capture without light. Any error in HSE06's gap passes into these energies.", "At a charge of +2 at least one starting structure didn't settle, or rearranged the whole cell, and is left out. It didn't settle on every site, so a lower one may have been missed.", "These further numbers aren't settled. A state at a charge of +2 isn't counted, since the whole cell rearranged. If it is counted, then by r²SCAN+rVV10's own states, at +2, +1, 0, −1 and −2, (+2/+1) lies 1.34 eV above the valence-band top."]}, "run_times": {"this_property": ["Our DFT code, r²SCAN single point, 2 runs (70 atoms): 6 s (15 k-points) and 23 s (63 k-points) on 16 vCPUs (AMD EPYC).", "Our DFT code, r²SCAN single point with band energies, 4 runs (70 atoms): from 25 s (15 k-points, bands at 30 k-points) to 36 s (15 k-points, bands at 59 k-points) on 16 vCPUs, summing to 1.9 min.", "Our DFT code, HSE06 single point with band energies (70 atoms, 9 k-points, bands at 4 k-points): 3.7 min on 32 vCPUs (Intel Xeon).", "Our DFT code, r²SCAN DFPT Γ-point phonons, permittivity and Born charges with their ground state (70 atoms, 15 k-points, further k-points of its own for the field's response): 3.0 min on 16 vCPUs (Intel Xeon).", "pydefect, finite-size charge corrections, 23 runs: 2 to 3 s each on 4 vCPUs (AMD EPYC), summing to 60 s.", "Its runs, timed or not, include those on the perfect crystal, and any on an element, but not those behind its hull of competing phases."]}}